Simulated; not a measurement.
{"formula": "CdS", "space_group": "P4_2/mnm", "property": "refractive index and optical absorption", "method": {"name": "r²SCAN+rVV10 by independent particles, moved to HSE06's gap, without excitons, local fields, phonons or spin–orbit coupling", "program": "dft", "known_error": "In our tests on 54 crystals with direct gaps over 1.2 eV, it missed the refractive index measured below the gap by 3% on average, while Abbe numbers were about a quarter too high, and absorption near the edge was often only half the measured."}, "notes": ["The onsets share the error of HSE06's gap. In our tests on 150 semiconductors to which it gave 1 to 4 eV, HSE06 missed the measured gap by 0.3 eV on average, and was up to about 1 eV too narrow in ionic ones.", "The remaining notes are on the crystal's structure and ground state.", "The gap in r²SCAN+rVV10 is typically 20 to 30% too narrow, by our tests."], "caution": "The crystal's structure or ground state is in some doubt; see the notes after the results.", "values": {"refractive_index_at_long_wavelengths": 2.24, "electronic_permittivity": 5.02, "refractive_index_at_589_nm": 2.41, "refractive_index_at_589_nm_by_polarisation": {"across c": 2.39, "along c": 2.45}, "birefringence_at_long_wavelengths": 0.042, "birefringence_at_589_nm": 0.054, "abbe_number": null, "onset_of_direct_absorption_at_1_per_μm_eV": 2.34, "onset_above_band_gap_eV": 0.02, "onset_of_direct_absorption_at_10_per_μm_eV": 3.52, "direct_absorption_at_589_nm_per_μm": 0, "efficiency_of_an_ideal_solar_cell_0.5_μm_thick_by_direct_absorption_percent": 15.3}, "measured": ["Measured on CdS (wurtzite, P63mc): electronic permittivity 5.2 (averaged).", "Measured on CdS (P63mc): electronic permittivity 5.23.", "Measured on CdS (P63mc): electronic permittivity 5.26.", "Measured on CdS (P63mc): refractive index 2.44.", "Measured on CdS (P63mc): refractive index 2.5 (at 589.3 nm, in the basal plane).", "Measured on CdS (greenockite, P63mc): refractive index 2.529 (at 589 nm, along c).", "Measured on CdS (wurtzite, P63mc): refractive index 2.529.", "Measured on CdS (greenockite, P63mc): refractive index 2.506 (at 589 nm, in the basal plane, 293 K).", "Measured on CdS (hexagonal, P63mc): refractive index 2.529 (at 589 nm, along c, 298 K).", "Measured on CdS (P63mc): size of the birefringence 0.014 (single crystal, at 550 nm).", "Measured on CdS (P63mc): size of the birefringence 0.03 (single crystal).", "Measured on CdS (hexagonal, P63mc): size of the birefringence 0.023 (at 589 nm)."], "structure": {"cell": {"a": 7.077, "c": 4.196}, "sites": [["Cd", "4f", 0.1783, 0.1783, 0], ["S", "4g", 0.1852, 0.8148, 0]], "relaxed_in": "r²SCAN+rVV10", "starting_structure": "a calculated one from the Alexandria database"}, "ground_state": {"method": "r²SCAN+rVV10", "program": "dft", "energy_above_hull_meV_per_atom": 47, "magnetic_order": "none"}, "notes_on_the_results": {"notes": ["Every transition is moved up by 0.63 eV, which makes the least direct gap 2.33 eV, as in HSE06. That is also its band gap.", "The transition across r²SCAN+rVV10's least direct gap, at Γ, is allowed: its Kane energy 2|p|²/m is 8.55 eV, as a mean over polarisations (8.1 across c and 9.5 along c). That is summed over the 3 transitions within about 0.03 eV of the lowest.", "Up to 9 eV, the mean ε₂, smoothed by 0.1 eV, has peaks of 7.2 at 5.5 eV, 6.6 at 6.5 eV, 6.7 at 7.5 eV and 8.1 at 8.3 eV.", "The mean index rises by 0.1626 from 656 to 486 nm, for an Abbe number of 8.7, which doesn't count, since the crystal absorbs at or near those wavelengths.", "Sunlight (AM1.5G) offers 8.5 mA/cm² above the band gap of 2.33 eV, of which a film 500 nm thick on a mirror, with no reflection at its front, absorbs 8.2. With only the radiative loss of a perfect absorber with that gap, a film's efficiency would be 15.3%.", "The remaining notes are on the crystal's structure and ground state.", "The crystal lies 47 meV per atom above another structure of this formula, a measured one (COD 1011054) in space group P6_3mc."]}, "run_times": {"this_property": ["HSE06 single point with band energies (8 atoms, 54 k-points, bands at 1 k-point): 13 s on 16 vCPUs (AMD EPYC).", "r²SCAN+rVV10 single point with independent-particle optics (8 atoms, 72 k-points, 36-point k-mesh for the optics, 91 bands, k·p interpolation between the k-points): 33 s on 4 vCPUs (AMD EPYC).", "r²SCAN+rVV10 single point with independent-particle optics (8 atoms, 72 k-points, 1 k-point for the optics, 15 empty bands): 13 s on 4 vCPUs (AMD EPYC).", "Together these used 6.5 vCPU-minutes."]}}